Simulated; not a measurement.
{"material": "amorphous Al₇₈Si₂₂ oxide", "family": "amorphous high-κ oxides", "design": {"base": "Al", "second": "Si", "second_percent": 22, "third": null, "third_percent": 0, "fourth": null, "fourth_percent": 0, "nitrogen": 0}, "nominal_atomic_percent": {"Al": 29.89, "O": 61.69, "Si": 8.43}, "method": "One cell of this glass, which learned potentials quenched from the melt and DFT then relaxed. One cell's values scatter about the glass's. Springs kept the hot anions from pairing. So fast a quench leaves more disorder than a real glass has, and the composition may really crystallise or unmix. VASP then calculated the cells in r²SCAN+rVV10 at one k-point, without spin. A cell counts as relaxed if no force is over 0.15 eV/Å. A learned potential proposes how the ions follow a strain or a field, and directions in which it slides are pinned. That can leave one cell's modulus a fifth too high. The moduli are Voigt's averages, an upper bound. Neighbours are counted within 1.32 times the cation's usual distance to its three nearest anions, and their means are over the cations. The mean bond length averages each kind of bond's median. The formation energy is from the elements' crystals and molecules, whose runs had their own cutoff and k-meshes, with no correction. The electrons' responses are plain r²SCAN's. The spectrum is of independent electrons on a finer mesh, with the empty bands raised by HSE06's shift. Tauc's line is fitted where α is 30,000 to 200,000 per cm, and no gap is given where it ends well below the cells' lowest transitions. The index is at 633 nm, from ε∞ in a finite field, with that spectrum's dispersion.", "check_against_measurements": {"summary": "Against measurements on dense films and bulk glasses of oxides and oxynitrides, this method's mean error, and its root-mean-square error in a change, were: density 1% low and 5% (45 cases); Young's modulus 18% low and 21% (29 cases); index 1% high and 3% (34 cases); dielectric constant κ 3% low and 37% (76 cases); Tauc gap 13% low and 23% (31 cases, and 1 with no value). Over amorphous materials of all sorts, they were 1% high and 2% for 50 bond lengths, and 1% high and 13% for 53 coordination numbers. No formation energy or thermal conductivity was compared.", "properties": {"density": {"bar": "met", "least_change_taken_as_resolved": "12%"}, "Young's modulus": {"bar": "missed, with an error in a change of 21% (23% among films), against a bar of 11% and 64% for predicting no change", "least_change_taken_as_resolved": "26%"}, "refractive index": {"bar": "missed, with an error in a change of 4.1% among films, against a bar of 3.5% and 19% for predicting no change", "least_change_taken_as_resolved": "7%"}, "dielectric constant κ": {"bar": "missed, with an error in a change of 37% (45% among films), against a bar of 15% and 90% for predicting no change", "least_change_taken_as_resolved": "57%"}, "Tauc gap": {"bar": "missed, with an error in a change of 23%, against a bar of 9% and 39% for predicting no change", "least_change_taken_as_resolved": "26%"}, "mean bond length": {"bar": "missed, with an error in a change of 2.7% among films, against a bar of 2% and 22% for predicting no change", "least_change_taken_as_resolved": "4%"}, "mean coordination number": {"bar": "missed, with an error in a change of 13% (15% among films), against a bar of 10% and 69% for predicting no change", "least_change_taken_as_resolved": "17%"}}}, "atoms_in_the_cell": {"Al": 30, "O": 61, "Si": 8}, "density_g_per_cm3": 3.069, "mean_coordination": 4.447, "mean_bond_length_angstrom": 1.779, "formation_energy_ev_per_atom": -3.149, "static_dielectric_constant": 7.897, "refractive_index": 1.654, "tauc_gap_ev": 5.896, "electronic_dielectric_constant": 2.699, "hse06_gap_between_levels_at_gamma_ev": 5.513, "failures": ["It gave no elastic constants. They came out unstable, which this method's noise can cause."], "structure_from_the_learned_potential": {"cubic_cell_side_angstrom": 10.291, "positions_angstrom": {"Al": [[5.089, 1.938, 9.443], [8.231, 3.997, 7.428], [7.351, 10.107, 8.997], [1.893, 9.82, 7.535], [1.221, 3.783, 2.167], [0.219, 1.936, 0.112], [6.794, 6.317, 2.445], [9.674, 1.272, 7.534], [7.589, 2.776, 9.784], [4.37, 8.79, 9.155], [2.438, 1.291, 9.504], [2.924, 6.524, 7.418], [0.598, 7.008, 8.784], [9.555, 7.938, 3.673], [0.861, 6.977, 1.578], [5.145, 4.672, 4.747], [3.978, 0.303, 5.153], [6.306, 1.905, 6.236], [1.798, 9.701, 1.842], [8.612, 9.229, 6.085], [5.045, 9.127, 1.962], [2.576, 2.96, 4.309], [5.498, 9.093, 6.784], [10.246, 3.391, 5.037], [0.958, 0.291, 4.834], [6.545, 6.532, 6.826], [2.18, 4.642, 10.048], [8.113, 5.118, 4.477], [6.974, 5.667, 9.881], [2.093, 5.89, 4.188]], "O": [[8.815, 3.528, 3.796], [1.697, 6.236, 5.994], [3.653, 4.522, 0.584], [9.538, 2.932, 6.675], [1.564, 2.985, 9.822], [3.899, 2.396, 8.221], [7.085, 2.642, 7.611], [3.169, 10.061, 8.799], [3.527, 4.615, 4.13], [9.714, 7.78, 5.54], [4.881, 8.456, 0.437], [3.852, 5.021, 7.347], [7.1, 1.31, 4.821], [8.207, 0.098, 7.48], [7.737, 3.207, 1.245], [1.378, 8.182, 7.793], [7.449, 5.113, 6.22], [5.79, 3.499, 9.874], [5.273, 6.408, 5.43], [3.587, 10.252, 2.238], [3.184, 7.246, 3.967], [8.115, 4.45, 9.167], [6.244, 10.16, 2.68], [2.538, 3.056, 6.095], [10.088, 0.054, 6.116], [5.555, 7.58, 2.959], [0.699, 6.773, 3.348], [5.067, 2.834, 2.124], [8.319, 9.347, 4.267], [9.803, 6.218, 7.666], [0.918, 1.993, 4.512], [9.15, 1.892, 9.316], [1.205, 4.266, 3.864], [2.007, 8.155, 1.123], [2.48, 2.596, 2.381], [2.422, 10.199, 5.853], [10.061, 7.064, 10.282], [5.141, 0.584, 6.464], [5.153, 3.312, 5.937], [1.296, 0.615, 0.58], [6.326, 6.409, 8.503], [9.747, 5.156, 5.338], [1.224, 5.218, 1.177], [1.045, 0.941, 8.224], [4.799, 8.981, 5.038], [2.013, 5.96, 8.901], [6.634, 1.194, 9.796], [0.951, 9.65, 3.397], [8.428, 9.171, 9.938], [5.859, 9.416, 8.468], [9.546, 8.338, 1.949], [7.629, 6.9, 0.824], [8.238, 6.609, 3.508], [7.046, 8.203, 6.416], [6.008, 5.328, 1.155], [4.115, 7.896, 7.541], [10.163, 2.787, 1.66], [3.865, 1.622, 4.015], [3.864, 1.562, 0.379], [8.548, 1.107, 2.68], [6.492, 4.908, 3.673]], "Si": [[4.674, 7.512, 4.35], [8.675, 2.675, 2.39], [8.822, 7.979, 0.579], [3.789, 3.467, 6.98], [5.084, 4.005, 0.984], [3.845, 1.684, 2.171], [7.476, 0.312, 3.605], [0.051, 6.414, 6.171]]}}, "structure_relaxed_by_dft": {"cubic_cell_side_angstrom": 10.284, "positions_angstrom": {"Al": [[5.088, 1.923, 9.437], [8.228, 3.997, 7.426], [7.345, 10.099, 8.99], [1.882, 9.82, 7.532], [1.219, 3.779, 2.16], [0.226, 1.934, 0.095], [6.789, 6.315, 2.445], [9.665, 1.272, 7.526], [7.581, 2.775, 9.771], [4.358, 8.774, 9.151], [2.448, 1.299, 9.489], [2.921, 6.515, 7.414], [0.59, 7.008, 8.784], [9.542, 7.929, 3.674], [0.873, 6.969, 1.576], [5.141, 4.659, 4.74], [3.975, 0.303, 5.157], [6.302, 1.907, 6.235], [1.798, 9.702, 1.836], [8.605, 9.223, 6.084], [5.039, 9.114, 1.96], [2.568, 2.956, 4.306], [5.494, 9.087, 6.782], [10.237, 3.39, 5.031], [0.96, 0.291, 4.833], [6.541, 6.522, 6.817], [2.186, 4.647, 10.037], [8.107, 5.111, 4.468], [6.978, 5.673, 9.879], [2.088, 5.884, 4.182]], "O": [[8.809, 3.524, 3.79], [1.7, 6.229, 5.993], [3.659, 4.531, 0.58], [9.531, 2.932, 6.671], [1.573, 2.991, 9.817], [3.889, 2.385, 8.222], [7.079, 2.646, 7.61], [3.166, 10.053, 8.791], [3.522, 4.607, 4.133], [9.706, 7.777, 5.538], [4.868, 8.427, 0.44], [3.851, 5.013, 7.355], [7.096, 1.318, 4.814], [8.194, 0.1, 7.469], [7.717, 3.197, 1.242], [1.358, 8.186, 7.792], [7.446, 5.104, 6.211], [5.783, 3.489, 9.86], [5.269, 6.394, 5.429], [3.587, 10.24, 2.232], [3.182, 7.231, 3.955], [8.113, 4.451, 9.164], [6.242, 10.148, 2.672], [2.526, 3.056, 6.094], [10.084, 0.056, 6.116], [5.556, 7.578, 2.962], [0.695, 6.769, 3.34], [5.068, 2.831, 2.128], [8.314, 9.341, 4.269], [9.79, 6.213, 7.666], [0.915, 1.992, 4.508], [9.141, 1.896, 9.302], [1.202, 4.262, 3.859], [1.999, 8.159, 1.105], [2.477, 2.599, 2.38], [2.42, 10.197, 5.857], [10.055, 7.055, 0.007], [5.145, 0.585, 6.46], [5.146, 3.305, 5.934], [1.304, 0.623, 0.581], [6.329, 6.405, 8.496], [9.743, 5.153, 5.328], [1.235, 5.218, 1.178], [1.039, 0.949, 8.227], [4.788, 8.971, 5.043], [2.004, 5.958, 8.89], [6.634, 1.19, 9.795], [0.971, 9.644, 3.398], [8.433, 9.16, 9.915], [5.847, 9.41, 8.468], [9.527, 8.36, 1.958], [7.628, 6.899, 0.831], [8.233, 6.605, 3.507], [7.041, 8.195, 6.41], [6.019, 5.32, 1.153], [4.105, 7.884, 7.535], [10.155, 2.789, 1.644], [3.854, 1.615, 4.013], [3.865, 1.562, 0.383], [8.55, 1.102, 2.673], [6.485, 4.903, 3.667]], "Si": [[4.67, 7.503, 4.349], [8.671, 2.672, 2.378], [8.818, 7.981, 0.587], [3.784, 3.461, 6.98], [5.088, 4.001, 0.982], [3.841, 1.683, 2.17], [7.474, 0.313, 3.601], [0.05, 6.409, 6.169]]}}, "run_times": ["melt and quench on the learned potential PET-MAD-S 1.6, 6 runs (99 to 102 atoms): 2,827 to 8,168 s each on 4 vCPUs (AMD EPYC, Intel Xeon).", "r²SCAN+rVV10 relaxation in VASP, 6 runs (99 to 102 atoms): 148 to 324 s each on 16 vCPUs (AMD EPYC, Intel Xeon).", "r²SCAN response to a field in VASP, 4 runs (99 to 102 atoms): 338 to 561 s each on 16 vCPUs (Intel Xeon).", "r²SCAN+rVV10 force constants in VASP, 4 runs (99 to 102 atoms): 400 to 535 s each on 16 vCPUs (AMD EPYC, Intel Xeon).", "r²SCAN+rVV10 elastic constants in VASP, with no result: 936 s on 16 vCPUs (AMD EPYC).", "HSE06 levels in VASP, 4 runs (99 to 102 atoms): 76 to 144 s each on 16 vCPUs (AMD EPYC, Intel Xeon).", "r²SCAN optical spectrum in VASP, 4 runs (99 to 102 atoms): 220 to 470 s each on 16 vCPUs (AMD EPYC, Intel Xeon).", "r²SCAN+rVV10 elastic constants in VASP, 5 runs (99 to 102 atoms): 489 to 933 s each on 16 vCPUs (AMD EPYC, Intel Xeon)."]}